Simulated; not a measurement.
{"material": "Fd-3m TiW(110) [bcc (110)] on Pnma PdSi(101)", "family": "joints between two conductors", "design": {"substrate": "PdSi", "film": "TiW", "fit": 1}, "method": "One abrupt interface between two stoichiometric slabs in vacuum, at 0 K, with the film strained to the substrate. Indices are on the axes of each space group's standard setting. Each crystal was relaxed beforehand in r²SCAN+rVV10 in VASP. The learned potential PET-MAD ranked its faces and endings, and with D3 chose the arrangement, and but for magnetic metals and some other magnets set the film's thinning and inner displacements and each slab's far face, which DFT holds as they are. r²SCAN+rVV10 in our DFT code (PAW, 480 eV, dipole correction) relaxed up to 6 Å on each side of the interface, and the same atoms of each slab alone, for up to three pairs of endings. The values are those of the pair with the highest work of separation less the cost of its two cuts, which is the potential's less what the bare slabs gain in DFT.", "check_against_measurements": {"summary": "The works were compared with published values for 30 pairs. The 6 pairs of solid elements, whose values rest on estimated surface energies, were 0.27 J/m² off (root mean square), but the 24 of a metal on a carbide, nitride or boride, mostly measured as liquid drops and then raised by 28% (the median by which the solid metals' calculated surface energies exceed their liquids' measured surface tensions), were 1.3 J/m² too high on average, and their differences hardly beat predicting none (1.15 against 1.26 J/m²). The work functions of 41 faces, nearly all of elements, were 0.31 eV off, and 0.11 eV too low on average. Works between other compounds, and the distance, are unchecked. About a fifth of the library was added after this comparison: most of its magnets, ordered alloys and semimetals, every crystal of over 24 atoms, and those with Pr, Nd or a noble gas.", "properties": {"work of separation": {"bar": "missed, with an error in a change of 1.18 J/m², against a bar of 0.45 and 1.44 for predicting no change", "least_change_taken_as_resolved": "1.45 J/m²"}, "contact potential": {"bar": "missed, with an error in a change of 0.41 eV, against a bar of 0.30 and 0.82 for predicting no change", "least_change_taken_as_resolved": "0.45 eV"}}}, "warnings": ["TiW is a small ordered cell, which stands for a crystal whose mixed atoms are usually disordered.", "Nothing tests how far the two crystals would react in time, or whether this interface could be grown. Other faces, endings or oxygen contents can give very different values."], "caution": "Some of these results are doubtful; see the notes after them.", "substrate": {"formula": "PdSi", "space_group": "Pnma", "lattice_lengths_A": [5.599, 3.411, 6.148], "face": "(101)", "cells_in_the_ending": 1, "outer_planes_before_relaxing": "Pd₂Si, Si at 0.9 Å, Si at 1.7 Å, Pd₂Si at 2.5 Å", "on_the_relaxed_bare_face": "each element's outermost atom lies at a depth of 0.0 Å for Pd and 0.1 Å for Si", "bare_work_function_eV": 4.9}, "film": {"formula": "TiW", "space_group": "Fd-3m", "lattice_lengths_A": [6.341, 6.341, 6.341], "face": "(110)", "cells_in_the_ending": 1, "outer_planes_before_relaxing": "Ti₂W₂, Ti₂W₂ at 2.2 Å", "on_the_relaxed_bare_face": "each element's outermost atom lies at a depth of 0.0 Å for Ti and 0.2 Å for W", "note": "The lattice lengths are the unstrained crystal's, and the bare levels the strained film's.", "bare_work_function_eV": 4.64}, "fit": "4 cells of TiW(110) on 4 of PdSi(101), with [1-10] along [1-1-1], in 113.5 Å² and 192 atoms; the film is strained by +2.6% and −2.8% in the plane and +0.2% along its normal", "values": {"work_of_separation_J_per_m2": 3.78, "shortest_distance_across_A": 2.5, "contact_potential_eV": -0.25}, "standard_errors": {}, "definitions": {"work_of_separation_J_per_m2": "The energy to part the interface into two relaxed slabs, with the film still strained.", "shortest_distance_across_A": "The shortest distance between an atom of the substrate and one of the film.", "contact_potential_eV": "The film's work function less the substrate's, on the bare faces that join."}, "search": ["the learned potential PET-MAD, with D3's dispersion, relaxed 32 placings, and has a work of separation of 4.19 J/m² for this one", "PdSi ends, before relaxing and in one cell of its face, in Pd₂Si, Si at 0.9 Å, Si at 1.7 Å, Pd₂Si at 2.5 Å", "TiW ends, before relaxing and in one cell of its face, in Ti₂W₂, Ti₂W₂ at 2.2 Å", "TiW's indices are on its ordered cell's axes, and its (110) is the (110) face of its parent bcc"], "other_endings": [], "bonding": "shortest distance across 2.50 Å (W–Si, the film's atom first); contacts within 1.17 times their covalent radii and 0.7 Å of both atoms' shortest: W–Si 11.5 per nm² at 2.50–3.19 Å, Ti–Si 13.2 per nm² at 2.53–3.09 Å, Ti–Pd 12.3 per nm² at 2.54–3.22 Å, W–Pd 11.5 per nm² at 2.66–3.15 Å", "structure": {"cell_A": [[3.411, 8.316, 0.0], [-10.233, 8.316, 0.0], [0.0, 0.0, 38.4]], "symbols": "Pd Pd Si Si Si Si Pd Pd Pd Pd Si Si Si Si Pd Pd Pd Pd Si Si Si Si Pd Pd Pd Pd Si Si Si Si Pd Pd Pd Pd Si Si Si Si Pd Pd Pd Pd Si Si Si Si Pd Pd Pd Pd Si Si Si Si Pd Pd Pd Pd Si Si Si Si Pd Pd Pd Pd Si Si Si Si Pd Pd Pd Pd Si Si Si Si Pd Pd Pd Pd Si Si Si Si Pd Pd Pd Pd Si Si Si Si Pd Pd Ti Ti W W Ti Ti W W Ti Ti W W Ti Ti W W Ti Ti W W Ti Ti W W Ti Ti W W Ti Ti W W Ti Ti W W Ti Ti W W Ti Ti W W Ti Ti W W Ti Ti W W Ti Ti W W Ti Ti W W Ti Ti W W Ti Ti W W Ti Ti W W Ti Ti W W Ti Ti W W Ti Ti W W Ti Ti W W Ti Ti W W Ti Ti W W", "substrate_atoms": 96, "positions_from_the_learned_potential_A": [[-4.27, 12.21, 7.25], [-9.39, 8.05, 7.26], [-4.27, 9.8, 7.32], [-7.68, 6.27, 7.86], [-5.97, 12.65, 8.79], [-5.97, 9.1, 9.38], [-4.26, 10.8, 9.7], [-5.97, 14.96, 9.74], [-4.27, 8.42, 11.24], [-5.97, 12.55, 11.25], [-4.26, 14.31, 11.49], [-4.26, 10.8, 12.08], [-5.97, 8.83, 12.95], [-5.97, 13.6, 13.6], [-7.68, 7.06, 13.8], [-5.97, 11.19, 13.78], [-4.22, 12.98, 15.32], [-5.97, 8.74, 15.4], [-4.29, 10.6, 15.54], [-7.59, 6.85, 16.26], [-4.86, 12.26, 17.71], [-6.72, 8.45, 18.0], [-4.46, 9.67, 17.73], [-5.94, 15.76, 17.72], [-4.27, 3.9, 7.25], [-5.98, 8.05, 7.26], [-0.86, 9.8, 7.32], [-4.27, 6.27, 7.86], [-2.56, 12.65, 8.79], [-2.55, 9.1, 9.38], [-0.85, 10.8, 9.7], [-5.97, 6.65, 9.74], [-0.85, 8.42, 11.24], [-2.56, 12.55, 11.25], [-4.26, 5.99, 11.49], [-0.85, 10.8, 12.08], [-2.56, 8.83, 12.95], [-5.99, 5.3, 13.51], [-4.25, 7.09, 13.69], [-2.55, 11.2, 13.79], [-4.41, 4.74, 15.3], [-2.44, 8.91, 15.35], [-0.74, 10.73, 15.9], [-3.93, 7.06, 15.98], [-1.97, 12.36, 17.76], [-1.98, 9.94, 17.89], [-2.99, 4.52, 17.76], [-5.46, 6.4, 17.55], [-7.68, 12.21, 7.25], [0.85, 8.05, 7.26], [-7.68, 9.8, 7.32], [2.56, 6.27, 7.86], [0.85, 4.33, 8.79], [-9.38, 9.1, 9.38], [-7.67, 10.8, 9.7], [0.85, 6.65, 9.74], [-7.68, 8.42, 11.24], [0.85, 4.23, 11.25], [-7.68, 14.31, 11.49], [-7.68, 10.8, 12.08], [-9.38, 8.83, 12.95], [0.85, 5.28, 13.59], [2.55, 7.05, 13.72], [0.84, 2.88, 13.78], [-7.74, 12.91, 15.32], [-9.48, 8.79, 15.3], [-7.72, 10.44, 15.44], [2.7, 6.89, 16.06], [-8.0, 13.41, 17.88], [-9.15, 9.8, 17.73], [-7.08, 11.1, 17.62], [1.3, 7.53, 17.83], [-0.86, 3.9, 7.25], [-2.57, 8.05, 7.26], [-0.86, 1.48, 7.32], [-0.86, 6.27, 7.86], [-2.56, 4.33, 8.79], [0.86, 9.1, 9.38], [-0.85, 2.49, 9.7], [-2.56, 6.65, 9.74], [2.56, 8.42, 11.24], [-2.56, 4.23, 11.25], [-0.85, 5.99, 11.49], [-0.85, 2.48, 12.08], [0.85, 8.83, 12.95], [-2.54, 5.31, 13.59], [-0.78, 7.11, 13.76], [-2.57, 2.9, 13.81], [-0.86, 4.78, 15.3], [0.97, 8.88, 15.4], [-0.81, 2.36, 15.63], [-0.66, 7.2, 16.16], [-0.82, 5.82, 18.05], [0.87, 10.17, 17.82], [-0.32, 3.42, 17.71], [-2.52, 7.58, 17.74], [-7.34, 10.7, 31.15], [-9.71, 9.16, 31.15], [0.97, 10.19, 30.97], [-0.11, 3.43, 30.97], [-0.95, 1.36, 28.86], [-1.59, 3.96, 28.86], [-8.84, 11.23, 28.9], [-8.21, 8.64, 28.9], [-7.35, 10.71, 26.64], [-9.69, 9.15, 26.64], [0.96, 10.19, 26.64], [-0.1, 3.44, 26.64], [-0.95, 1.35, 24.38], [-1.58, 3.93, 24.4], [-8.84, 11.23, 24.4], [-8.2, 8.64, 24.4], [-7.34, 10.74, 22.14], [-9.73, 9.15, 22.14], [0.97, 10.19, 22.09], [-0.08, 3.43, 22.14], [-0.91, 1.3, 19.76], [-1.6, 3.91, 19.95], [-8.8, 11.3, 19.94], [-8.22, 8.72, 20.01], [-5.63, 14.86, 31.15], [-8.01, 13.32, 31.15], [-0.74, 6.03, 30.97], [1.6, 7.59, 30.97], [0.75, 5.51, 28.86], [0.11, 8.11, 28.86], [-7.13, 15.39, 28.9], [-6.5, 12.79, 28.9], [-5.64, 14.87, 26.64], [-7.99, 13.31, 26.64], [-0.74, 6.03, 26.64], [1.61, 7.59, 26.64], [0.77, 5.51, 24.4], [0.13, 8.11, 24.4], [-7.13, 15.39, 24.4], [-6.48, 12.8, 24.38], [-5.6, 14.88, 22.1], [-7.96, 13.32, 22.13], [-0.74, 6.01, 22.21], [1.58, 7.6, 22.14], [0.75, 5.52, 19.98], [-0.09, 8.15, 19.86], [-7.17, 15.35, 20.03], [-6.42, 12.85, 19.85], [-3.07, 4.47, 31.15], [-2.04, 11.24, 31.15], [-5.0, 12.27, 30.97], [-6.08, 5.51, 30.97], [-3.51, 11.75, 28.86], [-4.15, 14.35, 28.86], [-4.57, 4.99, 28.9], [-0.53, 10.72, 28.9], [-3.09, 4.47, 26.64], [-2.02, 11.23, 26.64], [-5.0, 12.27, 26.64], [-6.07, 5.51, 26.64], [-3.52, 11.76, 24.39], [-4.15, 14.35, 24.37], [-4.6, 4.99, 24.41], [-0.52, 10.71, 24.39], [-3.09, 4.45, 22.2], [-2.04, 11.25, 22.14], [-4.98, 12.29, 22.09], [-6.1, 5.54, 22.12], [-3.44, 11.7, 19.79], [-4.09, 14.39, 19.64], [-4.59, 5.04, 20.03], [-0.55, 10.76, 19.91], [-1.37, 8.62, 31.15], [-3.74, 7.08, 31.15], [-6.71, 8.11, 30.97], [-4.37, 9.67, 30.97], [-5.22, 7.59, 28.86], [-5.86, 10.19, 28.86], [-2.87, 9.15, 28.9], [-2.24, 6.56, 28.9], [-1.38, 8.63, 26.64], [-3.72, 7.07, 26.64], [-6.71, 8.11, 26.64], [-4.36, 9.67, 26.64], [-5.24, 7.6, 24.41], [-5.87, 10.2, 24.4], [-2.88, 9.16, 24.43], [-2.23, 6.54, 24.44], [-1.36, 8.63, 22.22], [-3.77, 7.07, 22.24], [-6.72, 8.14, 22.15], [-4.39, 9.7, 22.19], [-5.17, 7.63, 19.93], [-5.84, 10.24, 19.92], [-2.9, 9.11, 20.13], [-2.28, 6.48, 20.13]], "relaxed_positions_A": [[-4.27, 12.21, 7.25], [-9.39, 8.05, 7.26], [-4.27, 9.8, 7.32], [-7.68, 6.27, 7.86], [-5.97, 12.65, 8.79], [-5.97, 9.1, 9.38], [-4.26, 10.8, 9.7], [-5.97, 14.96, 9.74], [-4.27, 8.42, 11.24], [-5.97, 12.55, 11.25], [-4.26, 14.31, 11.49], [-4.26, 10.8, 12.08], [-5.97, 8.83, 12.95], [-5.97, 13.59, 13.62], [-7.67, 7.04, 13.79], [-5.97, 11.18, 13.79], [-4.23, 12.96, 15.34], [-5.99, 8.71, 15.42], [-4.28, 10.58, 15.56], [-7.55, 6.84, 16.25], [-4.86, 12.23, 17.73], [-6.76, 8.4, 18.05], [-4.54, 9.62, 17.77], [-5.9, 15.75, 17.73], [-4.27, 3.9, 7.25], [-5.98, 8.05, 7.26], [-0.86, 9.8, 7.32], [-4.27, 6.27, 7.86], [-2.56, 12.65, 8.79], [-2.55, 9.1, 9.38], [-0.85, 10.8, 9.7], [-5.97, 6.65, 9.74], [-0.85, 8.42, 11.24], [-2.56, 12.55, 11.25], [-4.26, 5.99, 11.49], [-0.85, 10.8, 12.08], [-2.56, 8.83, 12.95], [-5.99, 5.29, 13.53], [-4.26, 7.09, 13.67], [-2.55, 11.2, 13.79], [-4.37, 4.77, 15.32], [-2.33, 8.96, 15.36], [-0.69, 10.8, 15.97], [-3.88, 7.14, 15.94], [-2.13, 12.47, 17.78], [-2.05, 10.0, 17.91], [-3.03, 4.51, 17.79], [-5.34, 6.49, 17.57], [-7.68, 12.21, 7.25], [0.85, 8.05, 7.26], [-7.68, 9.8, 7.32], [2.56, 6.27, 7.86], [0.85, 4.33, 8.79], [-9.38, 9.1, 9.38], [-7.67, 10.8, 9.7], [0.85, 6.65, 9.74], [-7.68, 8.42, 11.24], [0.85, 4.23, 11.25], [-7.68, 14.31, 11.49], [-7.68, 10.8, 12.08], [-9.38, 8.83, 12.95], [0.85, 5.27, 13.63], [2.55, 7.05, 13.73], [0.83, 2.88, 13.81], [-7.7, 12.91, 15.34], [-9.45, 8.79, 15.31], [-7.7, 10.47, 15.48], [2.7, 6.92, 16.09], [-7.93, 13.42, 17.87], [-9.2, 9.81, 17.72], [-7.09, 11.05, 17.71], [1.27, 7.51, 17.89], [-0.86, 3.9, 7.25], [-2.57, 8.05, 7.26], [-0.86, 1.48, 7.32], [-0.86, 6.27, 7.86], [-2.56, 4.33, 8.79], [0.86, 9.1, 9.38], [-0.85, 2.49, 9.7], [-2.56, 6.65, 9.74], [2.56, 8.42, 11.24], [-2.56, 4.23, 11.25], [-0.85, 5.99, 11.49], [-0.85, 2.48, 12.08], [0.85, 8.83, 12.95], [-2.53, 5.29, 13.61], [-0.78, 7.09, 13.76], [-2.58, 2.89, 13.84], [-0.86, 4.77, 15.35], [0.97, 8.87, 15.42], [-0.79, 2.35, 15.68], [-0.65, 7.2, 16.17], [-0.85, 5.83, 18.07], [0.83, 10.19, 17.88], [-0.37, 3.42, 17.81], [-2.54, 7.62, 17.77], [-7.34, 10.7, 31.2], [-9.71, 9.15, 31.2], [0.96, 10.18, 31.02], [-0.11, 3.43, 31.01], [-0.96, 1.35, 28.91], [-1.6, 3.95, 28.91], [-8.84, 11.22, 28.95], [-8.21, 8.63, 28.95], [-7.35, 10.7, 26.69], [-9.7, 9.14, 26.69], [0.96, 10.18, 26.69], [-0.1, 3.43, 26.69], [-0.97, 1.34, 24.4], [-1.57, 3.92, 24.43], [-8.85, 11.23, 24.43], [-8.22, 8.63, 24.43], [-7.36, 10.74, 22.19], [-9.74, 9.15, 22.17], [0.94, 10.16, 22.15], [-0.09, 3.42, 22.19], [-0.93, 1.27, 19.83], [-1.65, 3.9, 20.01], [-8.8, 11.28, 19.98], [-8.25, 8.7, 20.04], [-5.63, 14.85, 31.2], [-8.01, 13.31, 31.2], [-0.74, 6.03, 31.02], [1.6, 7.58, 31.01], [0.75, 5.51, 28.91], [0.11, 8.11, 28.91], [-7.13, 15.38, 28.95], [-6.51, 12.79, 28.95], [-5.65, 14.86, 26.69], [-7.99, 13.3, 26.69], [-0.74, 6.03, 26.69], [1.6, 7.59, 26.69], [0.77, 5.51, 24.42], [0.14, 8.1, 24.43], [-7.13, 15.38, 24.43], [-6.49, 12.8, 24.42], [-5.6, 14.87, 22.14], [-7.95, 13.31, 22.16], [-0.75, 5.99, 22.24], [1.59, 7.59, 22.16], [0.76, 5.5, 20.0], [-0.14, 8.14, 19.9], [-7.15, 15.33, 20.04], [-6.42, 12.84, 19.89], [-3.07, 4.46, 31.2], [-2.04, 11.23, 31.2], [-5.0, 12.26, 31.02], [-6.08, 5.51, 31.01], [-3.51, 11.74, 28.91], [-4.16, 14.34, 28.91], [-4.57, 4.98, 28.95], [-0.54, 10.71, 28.95], [-3.09, 4.47, 26.69], [-2.02, 11.22, 26.69], [-5.01, 12.26, 26.69], [-6.07, 5.51, 26.69], [-3.52, 11.75, 24.42], [-4.16, 14.34, 24.4], [-4.6, 4.98, 24.46], [-0.53, 10.7, 24.44], [-3.1, 4.45, 22.26], [-2.02, 11.23, 22.19], [-4.99, 12.28, 22.16], [-6.1, 5.53, 22.2], [-3.44, 11.69, 19.85], [-4.07, 14.34, 19.66], [-4.6, 5.03, 20.09], [-0.57, 10.75, 19.97], [-1.37, 8.62, 31.2], [-3.74, 7.07, 31.2], [-6.71, 8.11, 31.02], [-4.37, 9.66, 31.01], [-5.22, 7.59, 28.91], [-5.86, 10.18, 28.91], [-2.87, 9.14, 28.95], [-2.24, 6.55, 28.95], [-1.38, 8.62, 26.69], [-3.73, 7.06, 26.69], [-6.71, 8.1, 26.69], [-4.37, 9.66, 26.69], [-5.26, 7.59, 24.45], [-5.87, 10.2, 24.43], [-2.89, 9.15, 24.47], [-2.23, 6.53, 24.48], [-1.38, 8.6, 22.29], [-3.76, 7.06, 22.29], [-6.74, 8.13, 22.21], [-4.39, 9.69, 22.25], [-5.18, 7.65, 20.01], [-5.85, 10.23, 19.98], [-2.9, 9.08, 20.18], [-2.33, 6.46, 20.15]], "largest_force_eV_per_A": 0.064}, "notes_on_the_results": {"warnings": ["The joined cell has rearranged, moving an atom of Si in PdSi by 2.1 Å, and another search could end elsewhere."]}, "run_times": ["structure search with the learned potential PET-MAD and D3 (192 atoms): 269 s on 16 vCPUs (AMD EPYC).", "r²SCAN+rVV10 relaxation of a slab in our DFT code, 3 runs (96 to 192 atoms): 214 to 889 s each on 16 vCPUs (Intel Xeon).", "r²SCAN+rVV10 single point of a slab in our DFT code (192 atoms): 770 s on 60 vCPUs (Intel Xeon).", "r²SCAN+rVV10 single point of a slab in our DFT code, 2 runs (96 atoms): 206 to 229 s each on 16 vCPUs (Intel Xeon)."]}